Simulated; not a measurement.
{"material": "amorphous Hf₅₂Lu₄₈ oxide", "family": "amorphous high-κ oxides", "design": {"base": "Hf", "second": "Lu", "second_percent": 48, "third": null, "third_percent": 0, "fourth": null, "fourth_percent": 0, "nitrogen": 0}, "nominal_atomic_percent": {"Hf": 18.84, "Lu": 17.39, "O": 63.77}, "method": "One cell of this glass, which learned potentials quenched from the melt and DFT then relaxed. One cell's values scatter about the glass's. Springs kept the hot anions from pairing. So fast a quench leaves more disorder than a real glass has, and the composition may really crystallise or unmix. VASP then calculated the cells in r²SCAN+rVV10 at one k-point, without spin. A cell counts as relaxed if no force is over 0.15 eV/Å. A learned potential proposes how the ions follow a strain or a field, and directions in which it slides are pinned. That can leave one cell's modulus a fifth too high. The moduli are Voigt's averages, an upper bound. Neighbours are counted within 1.32 times the cation's usual distance to its three nearest anions, and their means are over the cations. The mean bond length averages each kind of bond's median. The formation energy is from the elements' crystals and molecules, whose runs had their own cutoff and k-meshes, with no correction. The electrons' responses are plain r²SCAN's. The spectrum is of independent electrons on a finer mesh, with the empty bands raised by HSE06's shift. Tauc's line is fitted where α is 30,000 to 200,000 per cm, and no gap is given where it ends well below the cells' lowest transitions. The index is at 633 nm, from ε∞ in a finite field, with that spectrum's dispersion.", "check_against_measurements": {"summary": "Against measurements on dense films and bulk glasses of oxides and oxynitrides, this method's mean error, and its root-mean-square error in a change, were: density 1% low and 5% (45 cases); Young's modulus 18% low and 21% (29 cases); index 1% high and 3% (34 cases); dielectric constant κ 3% low and 37% (76 cases); Tauc gap 13% low and 23% (31 cases, and 1 with no value). Over amorphous materials of all sorts, they were 1% high and 2% for 50 bond lengths, and 1% high and 13% for 53 coordination numbers. No formation energy or thermal conductivity was compared.", "properties": {"density": {"bar": "met", "least_change_taken_as_resolved": "12%"}, "Young's modulus": {"bar": "missed, with an error in a change of 21% (23% among films), against a bar of 11% and 64% for predicting no change", "least_change_taken_as_resolved": "26%"}, "refractive index": {"bar": "missed, with an error in a change of 4.1% among films, against a bar of 3.5% and 19% for predicting no change", "least_change_taken_as_resolved": "7%"}, "dielectric constant κ": {"bar": "missed, with an error in a change of 37% (45% among films), against a bar of 15% and 90% for predicting no change", "least_change_taken_as_resolved": "57%"}, "Tauc gap": {"bar": "missed, with an error in a change of 23%, against a bar of 9% and 39% for predicting no change", "least_change_taken_as_resolved": "26%"}, "mean bond length": {"bar": "missed, with an error in a change of 2.7% among films, against a bar of 2% and 22% for predicting no change", "least_change_taken_as_resolved": "4%"}, "mean coordination number": {"bar": "missed, with an error in a change of 13% (15% among films), against a bar of 10% and 69% for predicting no change", "least_change_taken_as_resolved": "17%"}}}, "atoms_in_the_cell": {"Hf": 19, "Lu": 16, "O": 62}, "density_g_per_cm3": 9.691, "youngs_modulus_gpa": 137.806, "mean_coordination": 6.371, "mean_bond_length_angstrom": 2.164, "formation_energy_ev_per_atom": -3.772, "static_dielectric_constant": 18.933, "refractive_index": 2.064, "tauc_gap_ev": 5.498, "bulk_modulus_gpa": 114.537, "shear_modulus_gpa": 53.024, "electronic_dielectric_constant": 4.14, "hse06_gap_between_levels_at_gamma_ev": 5.328, "failures": [], "structure_from_the_learned_potential": {"cubic_cell_side_angstrom": 10.769, "positions_angstrom": {"Hf": [[3.54, 4.798, 1.645], [1.148, 2.092, 3.343], [7.286, 3.957, 7.242], [0.281, 10.579, 9.915], [4.644, 8.042, 7.384], [1.712, 2.702, 6.406], [4.585, 0.044, 10.544], [6.277, 0.127, 3.351], [1.914, 2.463, 10.678], [6.215, 3.077, 1.374], [0.268, 6.042, 3.143], [4.398, 3.012, 8.434], [3.423, 10.21, 4.812], [2.452, 8.059, 10.094], [7.483, 9.295, 0.394], [9.078, 9.041, 3.653], [9.905, 7.212, 10.632], [6.326, 6.525, 5.015], [2.991, 6.898, 4.662]], "Lu": [[9.432, 0.689, 6.157], [4.527, 8.29, 2.079], [9.188, 1.089, 1.756], [9.228, 4.025, 0.073], [8.178, 1.154, 9.213], [8.384, 3.478, 3.969], [6.161, 0.449, 6.54], [7.445, 6.33, 1.738], [5.218, 6.17, 9.913], [1.779, 5.006, 8.857], [1.306, 9.606, 2.241], [10.053, 5.521, 6.327], [0.648, 8.403, 6.625], [4.657, 3.218, 4.895], [7.995, 8.086, 7.646], [2.889, 0.029, 8.006]], "O": [[2.739, 8.54, 3.488], [3.953, 9.204, 9.145], [6.529, 10.556, 9.923], [2.139, 3.227, 1.778], [3.54, 3.735, 6.751], [8.397, 2.692, 6.019], [6.131, 7.543, 8.614], [4.925, 1.066, 4.678], [10.285, 0.773, 8.322], [2.334, 0.706, 6.119], [8.365, 5.889, 10.461], [0.595, 8.846, 0.287], [0.665, 4.245, 7.187], [7.885, 2.294, 0.347], [5.562, 4.965, 0.879], [10.338, 10.609, 3.112], [2.273, 5.711, 3.05], [7.832, 4.303, 2.013], [7.903, 10.132, 2.29], [8.664, 8.483, 9.647], [7.051, 1.977, 2.918], [0.201, 1.966, 5.196], [6.483, 4.46, 4.956], [9.148, 10.709, 10.708], [5.822, 2.547, 6.899], [9.839, 9.33, 5.579], [3.381, 6.729, 8.656], [4.435, 6.456, 6.019], [5.081, 9.379, 3.941], [2.341, 2.433, 8.473], [4.691, 3.556, 2.754], [1.053, 6.546, 5.342], [7.895, 10.593, 7.515], [7.704, 7.354, 3.759], [0.932, 6.644, 9.795], [8.418, 3.335, 8.737], [4.776, 2.0, 0.305], [0.516, 1.126, 0.837], [2.335, 0.503, 10.073], [2.397, 3.156, 4.533], [4.702, 1.035, 8.596], [8.852, 7.998, 1.448], [6.172, 7.721, 0.697], [9.702, 5.14, 4.274], [1.294, 9.302, 8.534], [0.478, 3.666, 10.108], [7.846, 5.855, 6.653], [2.311, 0.423, 3.335], [5.771, 4.48, 8.655], [0.017, 7.992, 3.208], [3.485, 6.728, 0.645], [4.506, 9.991, 6.676], [5.549, 10.234, 1.49], [7.649, 10.688, 4.811], [6.387, 8.176, 6.18], [2.736, 8.522, 6.009], [10.08, 2.759, 2.721], [3.274, 4.14, 10.251], [10.383, 5.706, 1.338], [4.842, 6.539, 3.457], [3.153, 9.377, 0.835], [10.017, 7.203, 7.55]]}}, "structure_relaxed_by_dft": {"cubic_cell_side_angstrom": 10.717, "positions_angstrom": {"Hf": [[3.575, 4.836, 1.706], [1.144, 2.112, 3.29], [7.228, 3.964, 7.206], [0.329, 10.53, 9.899], [4.646, 8.02, 7.323], [1.666, 2.664, 6.398], [4.568, 0.052, 10.478], [6.213, 0.115, 3.337], [1.98, 2.458, 10.667], [6.194, 3.065, 1.358], [0.202, 6.02, 3.106], [4.389, 2.991, 8.474], [3.378, 10.146, 4.783], [2.465, 8.015, 10.062], [7.499, 9.235, 0.332], [8.95, 8.991, 3.689], [9.873, 7.168, 10.413], [6.284, 6.482, 4.958], [2.942, 6.838, 4.648]], "Lu": [[9.4, 0.644, 6.058], [4.49, 8.255, 2.067], [9.098, 1.088, 1.792], [9.246, 3.99, 0.096], [8.204, 1.152, 9.14], [8.349, 3.441, 3.973], [6.115, 0.53, 6.52], [7.458, 6.291, 1.655], [5.24, 6.178, 9.849], [1.862, 4.971, 8.744], [1.233, 9.588, 2.245], [10.009, 5.485, 6.354], [0.664, 8.333, 6.667], [4.593, 3.238, 4.919], [8.017, 8.152, 7.496], [2.871, 0.049, 7.964]], "O": [[2.676, 8.496, 3.492], [3.979, 9.166, 9.117], [6.531, 10.575, 9.916], [2.18, 3.252, 1.802], [3.427, 3.811, 6.823], [8.229, 2.536, 5.995], [6.16, 7.566, 8.543], [4.874, 1.07, 4.654], [10.292, 0.714, 8.24], [2.179, 0.625, 6.073], [8.323, 5.841, 10.316], [0.583, 8.784, 0.268], [0.592, 4.142, 7.205], [7.84, 2.287, 0.318], [5.571, 4.954, 0.881], [10.218, 10.597, 3.257], [2.197, 5.687, 3.044], [7.793, 4.26, 2.011], [7.819, 10.031, 2.254], [8.66, 8.53, 9.516], [7.07, 1.924, 2.883], [0.13, 2.059, 5.129], [6.478, 4.432, 4.928], [9.162, 10.692, 10.68], [5.712, 2.622, 6.849], [9.644, 9.097, 5.686], [3.409, 6.715, 8.588], [4.433, 6.405, 5.965], [5.046, 9.289, 3.943], [2.351, 2.333, 8.429], [4.71, 3.503, 2.754], [1.035, 6.491, 5.388], [7.848, 10.531, 7.461], [7.62, 7.325, 3.663], [1.014, 6.556, 9.797], [8.418, 3.328, 8.643], [4.709, 2.071, 0.168], [0.598, 1.064, 0.96], [2.363, 0.496, 10.064], [2.391, 3.134, 4.544], [4.75, 1.016, 8.496], [8.854, 7.958, 1.319], [6.143, 7.727, 0.679], [9.611, 5.143, 4.282], [1.338, 9.231, 8.538], [0.523, 3.601, 10.066], [7.805, 5.858, 6.585], [2.298, 0.439, 3.319], [5.785, 4.462, 8.632], [10.677, 7.964, 3.236], [3.503, 6.697, 0.652], [4.473, 9.965, 6.62], [5.431, 10.281, 1.525], [7.634, 10.559, 4.752], [6.347, 8.144, 6.087], [2.743, 8.449, 6.007], [10.048, 2.829, 2.614], [3.285, 4.143, 10.177], [10.274, 5.705, 1.301], [4.732, 6.414, 3.385], [3.097, 9.325, 0.847], [10.039, 7.104, 7.721]]}}, "run_times": ["melt and quench on the learned potential PET-MAD-S 1.6 (with VASP's single points, to correct its pressure), 6 runs (97 to 102 atoms): 7,637 to 10,119 s each on 4 vCPUs (AMD EPYC).", "r²SCAN+rVV10 relaxation in VASP, 6 runs (97 to 102 atoms): 1,238 to 6,608 s each on 16 vCPUs (AMD EPYC, Intel Xeon).", "r²SCAN response to a field in VASP, 4 runs (97 to 102 atoms): 4,229 to 5,695 s each on 16 vCPUs (AMD EPYC).", "r²SCAN+rVV10 force constants in VASP, 4 runs (97 to 102 atoms): 973 to 2,011 s each on 16 vCPUs (AMD EPYC, Intel Xeon).", "r²SCAN+rVV10 elastic constants in VASP, 6 runs (97 to 102 atoms): 1,584 to 3,689 s each on 16 vCPUs (AMD EPYC, Intel Xeon).", "HSE06 levels in VASP, 4 runs (97 to 102 atoms): 506 to 775 s each on 16 vCPUs (AMD EPYC).", "r²SCAN optical spectrum in VASP, 4 runs (97 to 102 atoms): 1,312 to 2,036 s each on 16 vCPUs (AMD EPYC, Intel Xeon)."]}